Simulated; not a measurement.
{"formula": "BaCoRuGe2", "space_group": "I-4m2", "property": "relaxed structure and formation energy", "method": {"name": "r²SCAN", "program": "dft", "known_error": "On magnetic metals in our tests, it missed measured formation enthalpies by 0.08 eV per atom and volumes by 2% on average. Its competing phases and elements may have used any of our builds. Put on one zero, their energies agreed within 0.13 meV per atom in nine of ten, but about one magnetic run in fifty ended in another state."}, "notes": ["A learned potential took the relaxation's first steps, and DFT finished it. No distortion of lower symmetry was looked for, except any that an order of spins or orbitals brings, so the crystal may be unstable against one.", "The hull is built from a list of measured and predicted phases of these elements, in the same method. Most of those were relaxed by a learned potential and then loosely by DFT, which in a few left the potential's cell as it was.", "In our tests the cohesive energies of 22 transition metals missed by 0.4 eV per atom on average, and a compound carries its elements' errors in proportion.", "The states at the Fermi level are averaged over about 0.1 eV.", "Our list of phases has no other structure of this formula, so none was compared.", "r²SCAN puts the magnetic metals Cr, Fe and Co too low in energy beside many of their compounds, so one that has been made can seem unstable, most of all where that element is among its competing phases. In our tests, the formation energies of CoSb, Co₂P, Zr₂Co, HfCo₂, FeGe, FeSi and Cr₃Si lay about 0.1 to 0.2 eV per atom above measured ones, but those of Pt's alloys with Cr or Fe (CrPt₃, FePt, FePt₃ and Fe₃Pt) lay about as far below."], "caution": "Some of these results are doubtful; see the notes after them.", "structure": {"cell": {"a": 4.185, "c": 11.68}, "sites": [["Ba", "2a", 0, 0, 0], ["Co", "2c", 0, 0.5, 0.25], ["Ru", "2d", 0, 0.5, 0.75], ["Ge", "4e", 0, 0, 0.346]], "relaxed_in": "r²SCAN", "before_relaxation": {"source": "a calculated one from the Alexandria database", "space_group": "I-4m2", "cell": {"a": 4.226, "c": 11.623}, "sites": [["Ba", "2a", 0, 0, 0], ["Co", "2c", 0, 0.5, 0.25], ["Ru", "2d", 0, 0.5, 0.75], ["Ge", "4e", 0, 0, 0.3483]]}}, "values": {"formation_energy_eV_per_atom": -0.405, "energy_above_hull_meV_per_atom": 53, "cohesive_energy_eV_per_atom": 4.57, "band_gap_eV": 0.0, "states_at_fermi_level_per_eV_per_atom": 0.45, "unenhanced_sommerfeld_coefficient_mJ_per_K2_per_mol_of_atoms": 1.07, "density_g_per_cm3": 7.19, "volume_Å3_per_atom": 20.46, "magnetic_order": "antiferromagnetic", "kind_of_order_is_decided_in_this_method": false, "net_moment_μB_per_formula_unit": 0.0, "dimensions_of_bonding": 3, "is_polar": false, "nearest_neighbours_Å": {"Co–Ge": 2.37, "Ru–Ge": 2.37, "Ba–Ge": 3.46}, "neighbours": {"Ba": "8 Ge at 3.46 Å, 4 Co at 3.59 Å, 4 Ru at 3.59 Å and 4 Ba at 4.19 Å [2 more Ge at 4.04 Å]", "Co": "4 Ge at 2.37 Å, 4 Ru at 2.96 Å and 4 Ba at 3.59 Å", "Ru": "4 Ge at 2.37 Å, 4 Co at 2.96 Å and 4 Ba at 3.59 Å", "Ge": "2 Co at 2.37 Å, 2 Ru at 2.37 Å and 4 Ba at 3.46 Å [1 more Ba at 4.04 Å]"}, "shortest_distances_of_other_pairs_Å": {"Ge–Ge": 3.6}, "lowest_mixture_of_other_formulas": [{"formula": "BaRu2Ge2", "space_group": "Fddd", "share_of_atoms": 0.5, "formation_energy_eV_per_atom": -0.538, "structure_is_from": "the Materials Project"}, {"formula": "BaGe2", "space_group": "Pnma", "share_of_atoms": 0.3, "formation_energy_eV_per_atom": -0.631, "structure_is_from": "the Materials Project"}, {"formula": "Co", "share_of_atoms": 0.2}], "energy_above_that_mixture_meV_per_atom": 53}, "notes_on_the_results": {"notes": ["The formation energy is relative to bcc Ba, ferromagnetic fcc Co (lower in r²SCAN than its usual form), hcp Ru and diamond Ge.", "The magnetic order is undecided, since the lowest states are too close to rank with confidence. Only some starts reach its moments, and DFT often gives such a metal moments that the real one lacks, so this one's may not be real."]}, "run_times": {"relaxation_and_ground_state": ["The learned potential PET-OMat, first guess at the structure, which DFT may not use (5 atoms): 11 s on 4 vCPUs (AMD EPYC).", "r²SCAN single point, 10 runs: from 7 s (5 atoms, 288 k-points, light settings) to 53 s (10 atoms, 144 k-points, spin-polarised, light settings) on 4 vCPUs (AMD EPYC), summing to 3.1 min.", "r²SCAN single point, 2 runs (10 atoms, spin-polarised): 17 s (144 k-points, light settings) and 54 s (576 k-points) on 16 vCPUs (AMD EPYC).", "r²SCAN relaxation, 2 runs (5 atoms, 400 k-points): 11 s (2 steps) and 21 s (5 steps) on 4 vCPUs (AMD EPYC).", "r²SCAN single point with band energies (10 atoms, 576 k-points, bands at 314 k-points, spin-polarised): 83 s on 16 vCPUs (AMD EPYC).", "Together these used 56 vCPU-minutes."]}}